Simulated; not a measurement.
{"property": "core-level binding energies and their shifts (XPS)", "surface": "bare Ir(111)", "species": "What this step leaves on the surface.", "step": "Dissociative adsorption, on bare Ir(111): HfCl₄ dissociates at its bond to Cl", "equation": "HfCl₄ → HfCl₃* + Cl*", "notation": "A star marks what is bound to the surface.", "molecules": ["HfCl₄, hafnium tetrachloride"], "structure_from": "r²SCAN+rVV10 in our DFT code relaxed it, after a search with a learned potential. In that functional the step's energy is -1.95 eV, where a negative one is downhill. That doesn't show that the step occurs, and the product may have lower forms.", "series": ["Core levels after a step on several surfaces: HfCl₄ dissociates at its bond to Cl, changing the surface", "Core levels after a step on bare Ir(111): MCl₄ dissociates at its bond to Cl, changing the central atom M", "Core levels after a step on bare Ir(111): HfL₄ dissociates at its bond to L, changing the ligand L"], "slab": "The slab was cut from the bulk crystal, with 4 atomic layers. The lowest 2 are held at the bulk's places. Here its cell has 64 Ir, Hf and 4 Cl in all, on 1.02 nm², which makes 0.98 of the added species per nm².", "definition": "A binding energy is the energy that takes one electron out of that atom's core shell, with the other electrons relaxed and the nuclei held, as in the main line of an X-ray photoelectron spectrum (XPS). It counts from the Fermi level. For a shift from a gas, the clean face's work function is added. A shift is this line less the other, so that a positive one is a higher binding energy. Its initial-state part is the change in the depth of the shell's Kohn–Sham level without a hole, and its final-state part is the rest, which is negative where the hole is better screened. Satellites, multiplets and vibrations are left out.", "method": "Plane-wave PAW DFT in VASP 6.6.1, in r²SCAN, RPBE and PBEsol, all on that one structure, with a cutoff of 450 eV, real-space projectors, Gaussian smearing of 0.15 eV, a shifted 3×3 mesh, and the Coulomb kernel cut off across the vacuum. The PAW files are Ir, Hf_sv_GW and Cl_GW. Each energy is the difference of two self-consistent total energies, with and without the hole (ΔSCF). The hole is spherical and has no spin, and the rest of the core is frozen. The runs have no spin. The electron goes to the Fermi level. Our own classical correction, for a charge and its mirror image with the calculated dipole, takes out the repulsion of the hole's periodic images. Charges are Bader's, from critic2, and count the hole's own. They're only a rough guide to a shift, since a hole makes its atom's basin swell, and the border between two atoms of one element moves easily. So a species' gain of Bader electrons overstates what the hole draws from the slab, most of all where its atom is bonded to the surface. A bond here is a distance within about 0.4 Å of the sum of two covalent radii.", "scale": "The calculation gives only differences, so each functional is made to match one measured line of each element, which no shift depends on: Hf 4f7/2 at 14.2 eV from the Fermi level in hafnium (as given by the X-Ray Data Booklet); Cl 2p3/2 at 207.39 eV in HCl gas (as given by Beach, 1985); Ir 4f7/2 at 60.8 eV from the Fermi level in iridium (as given by the X-Ray Data Booklet).", "known_errors": "Our lab check was on faces of metals, clean and with atoms or small molecules. r²SCAN missed 19 measured shifts of the substrate's own top atoms by 0.07 eV on average, or 20% of their mean size (RPBE by 0.06 eV and PBEsol by 0.06 eV), and by 0.1 at most, and had the right sign in 15 of the 15 of 0.2 eV or more. It missed 34 binding energies by 0.20 eV on average, or 0.05% (RPBE by 0.26 eV and PBEsol by 0.27 eV), and by 0.7 at most. In a change of those from one species or surface to another it missed by 0.29 eV, or 23% of the changes' mean size. That met our own marks. It had no case like this one, with such a species on this sort of substrate, so these values' errors may be larger. A transition metal's own line in a compound is less sure: r²SCAN missed 6 measured shifts of Ti, Cr, Fe and Co between gases by 0.45 eV on average, or 18% (HSE06 by 0.30 eV). The scale of Hf is set in a metallic crystal, and carries over to other materials less well. On such scales r²SCAN's binding energies of gases were off from measurements by -0.1 to +0.1 eV for Sn, -1.2 to -0.3 eV for Ti, -1.1 to -0.3 eV for Cr, +0.3 to +0.4 eV for Fe and +0.2 to +0.9 eV for Co (at most 0.3%), and no other element was tested. A distance between such a line and another element's has that error too, and shifts between like compounds should be surer. On the molecules by which we chose the PAW files, r²SCAN's shifts differed on average from those of all-electron PySCF, whose whole core relaxes, by 0.04 eV for Hf (2%; 3 molecules; 0.25 eV in the final-state part alone) and 0.09 eV for Cl (3%; 7 molecules; 0.03 eV in the final-state part alone). No all-electron calculation has tested the frozen core of Ir. In tests on Al, Cu or Ru, a line moved by 0.02 eV on average and 0.07 at most with the holes twice as far apart, at the same coverage (6 holes, in PBEsol); by 0.01 eV on average and 0.02 at most with a finer k-mesh (6 holes, in PBEsol); by 0.04 eV on average and 0.14 at most with a cutoff of 600 eV and exact projectors (6 holes, in r²SCAN). At the top of a tall species the holes' distance moved one by 0.11 eV. No thicker slab of a metal was tested. No shift of a surface species from a free molecule was checked against measurements, and such a one also has the error of the face's vacuum level. The lines are for this coverage, and include the field of the species in the other cells. In three PBEsol tests outside metals, a quarter of the coverage moved a line by 0.14 to 0.37 eV, or 14 to 27% of the species' change to the vacuum level. A line also depends on its structure: bonds 0.02 Å shorter moved one molecule's Hf 4f by 0.22 eV.", "substrate": {"about": "Its own lines are of a hole in a supercell of 64 atoms of the bulk crystal, at the slab's calculated lattice. The scales' crystals have lattices of their own, so even a pure metal's line can differ a little from the one that sets its scale.", "binding_energy_eV": {"Ir 4f7/2": {"r²SCAN": 60.81, "RPBE": 60.81, "PBEsol": 60.81}}, "clean_face's_work_function_eV": {"r²SCAN": 5.56, "RPBE": 5.35, "PBEsol": 5.64}, "work_function_with_the_species_in_r²SCAN_eV": 5.64}, "lines": [{"line": "Hf 4f7/2", "atom": "Hf1", "which_is": "Hf in Cl3Hf, bonded to 3 Cl, and to 3 Ir of the surface", "atoms_like_it_with_itself": 1, "bond_lengths_ang": {"Cl": [2.33, 2.34, 2.41], "surface Ir": [2.6, 2.92, 3.15]}, "height_over_the_clean_face's_outermost_heavy_atom_ang": 2.4, "binding_energy_eV": {"r²SCAN": 15.61, "RPBE": 15.49, "PBEsol": 15.4}, "shifts": [{"from": "free HfCl4's Hf bonded to 4 Cl", "eV": {"r²SCAN": -3.09, "RPBE": -3.08, "PBEsol": -2.85}, "initial-state_part_in_r²SCAN_eV": -0.39, "final-state_part_in_r²SCAN_eV": -2.7}], "in_r²SCAN": {"bader_charge_without_and_with_the_hole_e": [2.13, 1.92], "species'_gain_of_bader_electrons_with_the_hole": 1.0, "correction_for_the_hole's_images_already_included_eV": -0.01}}, {"line": "Cl 2p3/2", "atom": "Cl2", "which_is": "Cl, bonded to 3 Ir of the surface", "atoms_like_it_with_itself": 1, "bond_lengths_ang": {"surface Ir": [2.45, 2.5, 2.51]}, "height_over_the_clean_face's_outermost_heavy_atom_ang": 1.9, "binding_energy_eV": {"r²SCAN": 198.74, "RPBE": 198.83, "PBEsol": 198.88}, "shifts": [{"from": "free HfCl4's Cl bonded to Hf", "eV": {"r²SCAN": -1.83, "RPBE": -1.85, "PBEsol": -1.61}, "initial-state_part_in_r²SCAN_eV": 1.55, "final-state_part_in_r²SCAN_eV": -3.38}], "in_r²SCAN": {"bader_charge_without_and_with_the_hole_e": [-0.34, 0.02], "species'_gain_of_bader_electrons_with_the_hole": 0.68, "correction_for_the_hole's_images_already_included_eV": 0.0}}, {"line": "Cl 2p3/2", "atom": "Cl3", "which_is": "Cl in Cl3Hf, bonded to Hf, and to Ir of the surface", "atoms_like_it_with_itself": 1, "bond_lengths_ang": {"Hf": [2.41], "surface Ir": [2.53]}, "height_over_the_clean_face's_outermost_heavy_atom_ang": 2.6, "binding_energy_eV": {"r²SCAN": 198.69, "RPBE": 198.73, "PBEsol": 198.75}, "shifts": [{"from": "free HfCl4's Cl bonded to Hf", "eV": {"r²SCAN": -1.88, "RPBE": -1.94, "PBEsol": -1.74}, "initial-state_part_in_r²SCAN_eV": 0.81, "final-state_part_in_r²SCAN_eV": -2.69}], "in_r²SCAN": {"bader_charge_without_and_with_the_hole_e": [-0.53, 0.0], "species'_gain_of_bader_electrons_with_the_hole": 0.6, "correction_for_the_hole's_images_already_included_eV": -0.02}}, {"line": "Cl 2p3/2", "atom": "Cl4", "which_is": "Cl in Cl3Hf, bonded to Hf", "atoms_like_it_with_itself": 2, "bond_lengths_ang": {"Hf": [2.33]}, "height_over_the_clean_face's_outermost_heavy_atom_ang": 3.7, "binding_energy_eV": {"r²SCAN": 198.15, "RPBE": 198.22, "PBEsol": 198.2}, "shifts": [{"from": "free HfCl4's Cl bonded to Hf", "eV": {"r²SCAN": -2.42, "RPBE": -2.45, "PBEsol": -2.29}, "initial-state_part_in_r²SCAN_eV": -0.42, "final-state_part_in_r²SCAN_eV": -2.0}], "in_r²SCAN": {"bader_charge_without_and_with_the_hole_e": [-0.6, 0.05], "species'_gain_of_bader_electrons_with_the_hole": 0.59, "range_of_the_like_atoms'_initial-state_shifts_from_this_one_eV": [0.0, 0.1], "correction_for_the_hole's_images_already_included_eV": -0.1}}, {"line": "Ir 4f7/2", "atom": "Ir5", "which_is": "surface Ir bonded to 9 Ir, and to Cl and Hf of the species", "atoms_like_it_with_itself": 1, "bond_lengths_ang": {"Ir": "2.70 to 2.79", "species Cl": [2.53], "species Hf": [3.15]}, "height_over_the_clean_face's_outermost_heavy_atom_ang": 0.1, "binding_energy_eV": {"r²SCAN": 60.46, "RPBE": 60.46, "PBEsol": 60.48}, "shifts": [{"from": "the substrate's own line", "eV": {"r²SCAN": -0.34, "RPBE": -0.34, "PBEsol": -0.33}, "initial-state_part_in_r²SCAN_eV": -0.35, "final-state_part_in_r²SCAN_eV": 0.01}], "in_r²SCAN": {"bader_charge_without_and_with_the_hole_e": [-0.01, -0.15], "correction_for_the_hole's_images_already_included_eV": 0.0}}, {"line": "Ir 4f7/2", "atom": "Ir6", "which_is": "surface Ir bonded to 9 Ir, and to Hf of the species", "atoms_like_it_with_itself": 2, "bond_lengths_ang": {"Ir": "2.65 to 2.78", "species Hf": [2.92]}, "height_over_the_clean_face's_outermost_heavy_atom_ang": 0.0, "binding_energy_eV": {"r²SCAN": 60.26, "RPBE": 60.27, "PBEsol": 60.28}, "shifts": [{"from": "the substrate's own line", "eV": {"r²SCAN": -0.55, "RPBE": -0.54, "PBEsol": -0.52}, "initial-state_part_in_r²SCAN_eV": -0.6, "final-state_part_in_r²SCAN_eV": 0.05}], "in_r²SCAN": {"bader_charge_without_and_with_the_hole_e": [-0.24, -0.37], "range_of_the_like_atoms'_initial-state_shifts_from_this_one_eV": [0.0, 0.06], "correction_for_the_hole's_images_already_included_eV": 0.0}}, {"line": "Ir 4f7/2", "atom": "Ir7", "which_is": "surface Ir bonded to 9 Ir, and to Cl of the species", "atoms_like_it_with_itself": 3, "bond_lengths_ang": {"Ir": "2.64 to 2.81", "species Cl": [2.5]}, "height_over_the_clean_face's_outermost_heavy_atom_ang": 0.0, "binding_energy_eV": {"r²SCAN": 60.41, "RPBE": 60.42, "PBEsol": 60.44}, "shifts": [{"from": "the substrate's own line", "eV": {"r²SCAN": -0.4, "RPBE": -0.39, "PBEsol": -0.37}, "initial-state_part_in_r²SCAN_eV": -0.38, "final-state_part_in_r²SCAN_eV": -0.02}], "in_r²SCAN": {"bader_charge_without_and_with_the_hole_e": [0.04, -0.11], "range_of_the_like_atoms'_initial-state_shifts_from_this_one_eV": [0.0, 0.06], "correction_for_the_hole's_images_already_included_eV": 0.0}}], "agreement_of_the_functionals": {"shifts_whose_sign_they_agree_on": 7, "shifts_whose_sign_they_disagree_on": 0, "their_mean_span": "0.13 eV, or 9% of the shifts' mean size"}, "clean_face's_top_atoms'_binding_energies_in_r²SCAN_eV": ["Ir bonded to 9 Ir, 0.0 Å deep: 60.34", "Ir bonded to 12 Ir, 2.2 Å deep: 60.96"], "structure": {"about": "In Å, with z along the outward normal. The atoms with lines are numbered, and the rest of the species and the slab's nearest atoms follow.", "cell_ang": [[10.844, 0.0, 0.0], [-5.422, 9.391, 0.0], [0.0, 0.0, 21.0]], "atoms": ["Hf1 0.00 0.00 0.00", "Cl2 -2.44 3.73 -0.47", "Cl3 0.60 2.32 0.24", "Cl4 -1.93 -0.12 1.29", "Ir5 0.36 2.14 -2.28", "Ir6 1.71 -0.23 -2.36", "Ir7 -2.41 2.09 -2.36", "Cl 1.45 -1.52 1.03", "Ir -3.79 4.51 -2.37", "Ir -1.00 4.52 -2.36", "Ir -1.07 -0.26 -2.36", "Ir -2.39 0.61 -4.54", "Ir 3.04 -2.52 -2.40", "Ir 4.39 -0.22 -2.39", "Ir -3.75 -0.23 -2.39", "Ir -3.74 2.92 -4.56", "Ir 1.67 -1.77 -4.57", "Ir 0.33 0.57 -4.53", "Ir -1.02 2.91 -4.54", "Ir 3.06 2.13 -2.40", "Ir 3.03 0.58 -4.58", "Ir 1.70 4.50 -2.40", "Ir 0.32 -2.56 -2.38", "Ir -5.13 2.12 -2.39", "Ir 1.68 2.91 -4.55"]}, "run_times": ["the ground state of a slab in VASP, in PBEsol and then RPBE and then r²SCAN (69 atoms): 4,062 s on 16 vCPUs (AMD EPYC).", "a core hole of a slab in VASP, in PBEsol and then RPBE and then r²SCAN, 7 runs (69 atoms): 1,846 to 3,022 s each on 16 vCPUs (AMD EPYC, Intel Xeon)."]}